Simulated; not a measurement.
{"formula": "CuAlCl4", "space_group": "P-42c", "property": "electric field gradients and quadrupole couplings", "method": {"name": "r²SCAN", "program": "dft", "known_error": "In our tests on 74 crystals, 83 quadrupole couplings of various elements lay typically 10% from the measured ones, and within 25% four times in five, though small ones can be far off."}, "notes": ["The gradients are for atoms at rest. Vzz is the tensor's principal value of largest size. A coupling is the size of eQVzz/h, for the isotope's tabulated quadrupole moment Q (Stone, IAEA, INDC(NDS)-0833, 2021).", "The remaining notes are on the crystal's structure and ground state.", "r²SCAN puts Cu's and Ag's filled d levels too high, so such a compound's gap is typically 1 to 2 eV too narrow, and can close."], "structure": {"cell": {"a": 5.432, "c": 10.016}, "sites": [["Cu", "2e", 0, 0, 0], ["Al", "2b", 0.5, 0, 0.25], ["Cl", "8n", 0.2329, 0.2711, 0.6278]], "relaxed_in": "r²SCAN", "starting_structure": "a calculated one from the Materials Project"}, "values": {"sites": {"Cu": {"Vzz_1e21_V_per_m2": -0.36, "asymmetry": 0.0, "Vzz_axis": "along c", "isotope": "63Cu", "quadrupole_coupling_size_MHz": 1.92, "highest_NQR_line_MHz": 0.958}, "Al": {"Vzz_1e21_V_per_m2": -0.125, "asymmetry": 0.26, "isotope": "27Al", "quadrupole_coupling_size_MHz": 0.442, "highest_NQR_line_MHz": 0.131}, "Cl": {"Vzz_1e21_V_per_m2": 11.5, "asymmetry": 0.78, "isotope": "35Cl", "quadrupole_coupling_size_MHz": 22.7, "highest_NQR_line_MHz": 12.4}}}, "ground_state": {"method": "r²SCAN", "program": "dft", "energy_above_hull_meV_per_atom": 0, "magnetic_order": "none"}, "notes_on_the_results": {"notes": ["By Löwdin's projections, Cu's d orbitals hold 9.90 electrons, and dxy + dx²−y² − (dxz + dyz)/2 − dz² is −0.01, with z along the axis of Vzz. These counts move charge from anions to cations, so they compare only between sites with like neighbours, and to about 0.03 electron. A positive imbalance makes Vzz more positive, but uneven p orbitals, which aren't counted, often outweigh it."]}, "run_times": {"this_property": ["r²SCAN single point with electric field gradients (12 atoms, 128 k-points): 12 s on 4 vCPUs (AMD EPYC).", "r²SCAN single point (12 atoms, 128 k-points): 21 s on 4 vCPUs (AMD EPYC).", "Together these used 2.2 vCPU-minutes."]}}